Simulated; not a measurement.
{"formula": "AlSb2Te2BrCl4", "space_group": "C2/c", "property": "effective masses", "method": {"name": "r²SCAN+rVV10 without spin–orbit coupling or phonons, as the bare bands' conductivity masses, averaged over each edge's carriers at 300 K", "program": "The DFT code and BoltzTraP2 26.3.1", "known_error": "In our tests against HSE06 with spin–orbit coupling, r²SCAN's mean masses were 8% off for the electrons of 12 semiconductors and 13% off for the holes of nine, which were mostly too light."}, "notes": ["The layers lie in the bc plane.", "A carrier's mass is the harmonic mean over directions.", "The distance to the next band is the least at one k-point, among the states within 0.1 eV of the edge.", "Spin–orbit coupling on its heavy atoms can change the masses markedly.", "Values are capped at 50 mₑ. A heavier mass is only rough, and the interpolation's noise can make it far too light.", "The remaining notes are on the crystal's structure and ground state.", "With spin–orbit coupling a gap in r²SCAN+rVV10 is usually too narrow, so it needn't be nearer the real one than the gap without."], "caution": "The crystal's structure or ground state is in some doubt; see the notes after the results.", "values": {"electron_mass_mₑ": 0.23, "electron_masses_by_direction_mₑ": {"along b": 0.12, "along c": 0.22, "normal to the bc plane": "over 50"}, "electron_mass_within_layers_mₑ": 0.15, "electron_density_of_states_mass_mₑ": 0.69, "effective_density_of_conduction_states_at_300_K_per_cm3": 1.4e+19, "conduction_bottom_at": "Γ", "distance_to_the_next_conduction_band_eV": 0.47, "hole_mass_mₑ": 0.85, "hole_masses_by_direction_mₑ": {"along b": 0.48, "along c": 0.71, "normal to the bc plane": 25}, "hole_mass_within_layers_mₑ": 0.57, "hole_density_of_states_mass_mₑ": 1.4, "effective_density_of_valence_states_at_300_K_per_cm3": 4.1e+19, "valence_top_at": "Γ", "distance_to_the_next_valence_band_eV": 0.42}, "structure": {"cell": {"a": 21.195, "b": 8.326, "c": 13.257, "beta": 98.77}, "sites": [["Al", "8f", 0.232, 0.1246, 0.1726], ["Sb", "8f", 0.0602, 0.3725, 0.1095], ["Sb", "8f", 0.0649, 0.1222, 0.6089], ["Te", "8f", 0.0714, 0.1266, 0.957], ["Te", "8f", 0.0768, 0.3764, 0.462], ["Br", "4e", 0, 0.1249, 0.25], ["Br", "4e", 0, 0.6248, 0.25], ["Cl", "8f", 0.1675, 0.3698, 0.7759], ["Cl", "8f", 0.1714, 0.1178, 0.2872], ["Cl", "8f", 0.2051, 0.3417, 0.0863], ["Cl", "8f", 0.211, 0.0861, 0.5784]], "relaxed_in": "r²SCAN+rVV10", "starting_structure": "a measured one from the Crystallography Open Database"}, "ground_state": {"method": "r²SCAN+rVV10", "program": "dft", "energy_above_hull_meV_per_atom": 0, "magnetic_order": "none"}, "notes_on_the_results": {"notes": ["Electrons, whose edge lies at Γ: 0.12 mₑ along b, 0.22 along c and 360 normal to the bc plane, with a harmonic mean of 0.23. Within the layers the mass runs from 0.12 mₑ along b to 0.22 along c, with a harmonic mean of 0.15. Their density-of-states mass, with all bands and valleys, is 0.69 mₑ. At the edge's own wavevector, the next band lies 0.81 eV higher. Among the states within 0.1 eV of the edge, that vertical distance falls to about 0.47 eV.", "The remaining notes are on the crystal's structure and ground state.", "The ground state's band edges weren't searched for again with spin–orbit coupling, so its gap with that may be too wide.", "At its size, the gap in r²SCAN+rVV10 is typically 20 to 40% too narrow, by our tests, and can be under half the real one."]}, "run_times": {"this_property": ["r²SCAN+rVV10 single point with band energies, 6 runs (40 atoms, 24 k-points): from 22 s (bands at 18 k-points) to 2.5 min (bands at 320 k-points) on 16 vCPUs (AMD EPYC), summing to 10 min.", "BoltzTraP2, band interpolation and Boltzmann transport (40 atoms, 3 bands, 607 irreducible k-points): 10 s on 4 vCPUs (AMD EPYC).", "Together these used 2.7 vCPU-hours."]}}